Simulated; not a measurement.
{"series": "Guests making the same hops into vacancies of amorphous W₂C, in which only the guest changes", "guest": "Ir", "host": "amorphous W₂C", "what": "One Ir atom on a site of W, hopping into a vacancy of that site's element beside it. A real glass needn't diffuse by vacancies, which can close up, above all when it's warm.", "method": "Plane-wave PAW DFT in our DFT code, in neutral cells at the host's own lattice, with a Gaussian smearing of 0.1 eV and no vibrational terms. r²SCAN relaxed the atoms to about 0.025 eV/Å, and ran climbing-image elastic bands to 0.06, at the one k-point (¼, ¼, ¼) and without the program's default test that a top has only one unstable direction. Its energies are single points with a search for lower electronic states, on a shifted 2×2×2 mesh, with a smooth cutoff centred on 570 eV, and are extrapolated to no smearing. PBEsol and RPBE have the same structures, scaled to the host's volume in that functional, with no relaxation or search of their own, so a very low barrier can come out negative. They start from r²SCAN's state, or for a foreign guest from V to Ni afresh, with a moment on it.", "search": "The learned potential PET-MAD-S 1.6 tried 24 random vacancies, each with up to three of its nearest like atoms. 24 stayed open at both ends of a hop with a barrier, and each took its easiest such hop. r²SCAN ran 12 of them for the host's own atom, and these are among those that it confirmed. So they aren't a fair sample of all its sites, and probably favour that atom over a guest. A guest starts from that atom's band. The potential also relaxed three bowed paths for it, and r²SCAN ran the lowest that went another way, if that was about as low. Other neighbours' hops, and the vacancy's way back round the guest, weren't tried.", "definitions": "The substitution energy is that of exchanging a host atom for the guest, with both elements as reservoirs. It and the binding count from any lower state to which the host relaxed once its atom was put back (host_settled_by_eV). A vacancy's formation energy is against its own element too. The binding is positive where the guest makes the vacancy cheaper to form. The barrier is the path's top over its start. The activation over the host's own atom is the guest's barrier, less that atom's on the same hop and less the binding. An element's reference is its crystal, relaxed in each functional: face-centred cubic Ir; body-centred cubic W. A rate is (kT/h) exp(−barrier/kT), with that prefactor assumed, for a guest that is already at the start. It ignores the hop back, and so is no rate of diffusion. Neighbours lie within 0.45 Å of the sum of the two covalent radii. Charges and volumes are Bader's, and are null where the program warned of unstable basins at or beside the guest, and for Be, whose charges proved erratic. Moments are Hirshfeld's, and in a host that is otherwise no magnet a small one on the cell alone may be an artefact. atoms_near lists those within 3.6 Å of the guest, by their x, y and z from it in Å. band is at the one k-point, and gives each image's distance of the guest from its start in Å, and its energy in eV. Of the other bands, an unfinished one was usually stopped as too high, so its top is no saddle, and one to no well ends under 0.05 eV below its top. band's_warnings are the program's own codes. estimated_change_at_a_relaxed_volume_eV comes from the pressures and the bulk modulus, and isn't included in any value.", "lab_check": "This sort of host hasn't been checked. In metallic glasses, changes between guests in the main method's mean activation over the host's own atom missed those in measured activation energies of diffusion by 105% of their size.", "known_errors": "Sites differ, and one guest's barriers in one host scatter by a median 60% of their mean. A missed path leaves a barrier too high. Twice as many bowed paths from another seed moved 48 barriers by a mean of 0.000 eV (0.0% of their mean size). Going from the one k-point to the mesh moved 1309 barriers of voids and vacancies by a mean of 0.05 eV (5% of their mean size), and a 3×3×3 mesh then moved 16 voids' barriers by a mean of 0.02 eV (1% of their mean size). VASP's r²SCAN, on the same structures, differed from 23 barriers by a mean of 0.005 eV (0.5% of their mean size). The test of a top's order left 13 voids' barriers unchanged, 12 of them in metallic glasses. Three more, in trial cells of nitrides, gave no comparison, as the repeat found a lower start. No larger cell was tried.", "the_host": {"cells": "3 periodic cells with no surface, chosen from four or five for a low energy and no strong Bragg peak, though so small a cell can be partly ordered or demixed. Learned potentials quenched them from the melt (NEP89, under 1 GPa, at about 200 and 800 K/ps). The learned PET-MAD-S 1.6 annealed each briefly and kept whichever of 510 or more local disturbances, swaps of unlike atoms among them, lowered it, and r²SCAN relaxed it to about zero stress. Such a glass can still settle further, and a deposited film can be more porous, less pure or crystalline.", "atoms_in_a_cell": {"C": 36, "W": 72}, "in_r²SCAN_without_spin": {"density_g_cm3": 16.52, "one_cell's_rough_bulk_modulus_GPa": 310, "states_at_the_Fermi_level_per_eV_and_atom": 0.44, "mean_Bader_charges_e": {"C": -1.6, "W": 0.8}}}, "over_the_hops": {"on_W_sites": {"substitution_energy_eV": {"count": 4, "mean": {"r²SCAN": 0.25, "PBEsol": 0.37, "RPBE": 0.25}, "r²SCAN's_range": [-0.37, 0.83], "r²SCAN's_standard_error": 0.33, "methods'_agreement_beyond_0.05_eV": {"on_each_member's_sign": {"agree": 3, "disagree": 0, "too_close_to_tell": 1}, "on_each_pair's_order": {"agree": 5, "disagree": 0, "too_close_to_tell": 1}}}, "binding_to_the_vacancy_eV": {"count": 4, "mean": {"r²SCAN": -0.17, "PBEsol": -0.23, "RPBE": -0.16}, "r²SCAN's_range": [-0.7, 0.2], "r²SCAN's_standard_error": 0.2, "methods'_agreement_beyond_0.05_eV": {"on_each_member's_sign": {"agree": 4, "disagree": 0}, "on_each_pair's_order": {"agree": 5, "disagree": 0, "too_close_to_tell": 1}}}, "barrier_eV": {"count": 4, "mean": {"r²SCAN": 0.53, "PBEsol": 0.49, "RPBE": 0.48}, "r²SCAN's_range": [0.2, 1.38], "r²SCAN's_standard_error": 0.28, "methods'_agreement_beyond_0.05_eV": {"on_each_member's_sign": {"agree": 4, "disagree": 0}, "on_each_pair's_order": {"agree": 4, "disagree": 0, "too_close_to_tell": 2}}}, "activation_over_the_host's_own_atom_eV": {"count": 4, "mean": {"r²SCAN": -0.14, "PBEsol": -0.06, "RPBE": -0.18}, "r²SCAN's_range": [-1.2, 1.05], "r²SCAN's_standard_error": 0.49, "methods'_agreement_beyond_0.05_eV": {"on_each_member's_sign": {"agree": 4, "disagree": 0}, "on_each_pair's_order": {"agree": 6, "disagree": 0}}}}}, "hops": [{"hop": 1, "cell": 2, "between_sites_of": "W", "barrier_eV": {"r²SCAN": 0.2, "PBEsol": 0.19, "RPBE": 0.18}, "end_over_start_eV": {"r²SCAN": -0.57, "PBEsol": -0.53, "RPBE": -0.47}, "substitution_energy_eV": {"r²SCAN": 0.83, "PBEsol": 0.98, "RPBE": 0.81}, "binding_to_the_vacancy_eV": {"r²SCAN": 0.09, "PBEsol": 0.12, "RPBE": 0.14}, "activation_over_the_host's_own_atom_eV": {"r²SCAN": -1.2, "PBEsol": -1.18, "RPBE": -1.22}, "barrier_of_the_host's_own_atom_eV": {"r²SCAN": 1.32, "PBEsol": 1.24, "RPBE": 1.26}, "vacancy's_formation_energy_with_no_guest_eV": {"r²SCAN": 1.78, "PBEsol": 2.27, "RPBE": 1.76}, "log10_of_the_hop's_rate_per_s": {"100 °C": {"r²SCAN": 10.1, "PBEsol": 10.3, "RPBE": 10.5, "spread": 0.4}, "400 °C": {"r²SCAN": 11.6, "PBEsol": 11.7, "RPBE": 11.8, "spread": 0.2}}, "in_r²SCAN": {"with_no_vacancy": {"distance_from_the_site_Å": 0.3, "neighbours": {"C": {"count": 4, "shortest_Å": 2.07, "mean_Å": 2.28}, "W": {"count": 10, "shortest_Å": 2.75, "mean_Å": 2.97}}, "charge_e": -0.15, "volume_Å³": 16.7, "moment_μB": 0.0}, "at_the_start": {"neighbours": {"C": {"count": 2, "shortest_Å": 2.03, "mean_Å": 2.05}, "W": {"count": 9, "shortest_Å": 2.77, "mean_Å": 3.03}}, "charge_e": -0.13, "volume_Å³": 19.1, "moment_μB": 0.0, "atoms_near": "C -0.62 -1.79 0.72; C -0.62 1.97 -0.17; C 2.38 -1.19 -0.55; W -0.25 1.60 -2.25; C 0.42 -0.34 -2.79; W -2.52 1.14 -0.72; W -2.56 -1.18 0.57; W 1.38 2.57 0.07; W 2.21 0.60 -1.92; W 1.25 -2.63 0.83; W -1.76 -0.92 -2.33; W 1.41 -2.11 -2.11; W -0.86 -1.89 2.75; W 3.46 0.32 0.51; W -0.91 -3.34 -0.75"}, "at_the_top": {"neighbours": {"C": {"count": 2, "shortest_Å": 2.05, "mean_Å": 2.06}, "W": {"count": 10, "shortest_Å": 2.8, "mean_Å": 3.1}}, "charge_e": -0.17, "volume_Å³": 19.8, "moment_μB": 0.0, "atoms_near": "C -0.62 -1.94 0.15; C -0.69 1.86 -0.59; W 1.35 2.41 -0.43; W -2.54 0.92 -1.14; W -2.61 -1.40 0.06; W 1.26 -2.71 0.34; W -0.32 1.38 -2.67; C 2.42 -1.48 -1.08; W 2.10 0.39 -2.34; W -0.94 -2.09 2.20; C 0.33 -0.55 -3.20; W 1.99 1.59 2.05; W 3.31 0.09 0.09; W 1.01 -0.71 3.14; C 0.14 1.38 3.08; W -1.85 -1.14 -2.83"}, "moving_most_across_the_top": "the guest", "at_the_end": {"neighbours": {"C": {"count": 3, "shortest_Å": 2.17, "mean_Å": 2.23}, "W": {"count": 10, "shortest_Å": 2.81, "mean_Å": 3.01}}, "charge_e": -0.31, "volume_Å³": 18.4, "moment_μB": 0.0}, "jump_Å": 2.56, "neighbours_left_behind": 7, "other_atoms_that_moved_over_1_Å": [], "band": [[0.0, 0.0], [0.1, 0.05], [0.5, 0.29], [0.9, 0.07], [1.1, 0.05], [1.3, 0.07], [1.6, -0.08], [1.8, -0.28], [1.9, -0.26], [2.3, -0.28], [2.6, -0.5]], "other_bands'_tops_eV": ["0.29"], "moved_with_spin": false, "rise_in_the_cell's_pressure_from_start_to_top_GPa": -0.37, "estimated_change_at_a_relaxed_volume_eV": {"barrier": -0.01}}}, {"hop": 2, "cell": 2, "between_sites_of": "W", "barrier_eV": {"r²SCAN": 1.38, "PBEsol": 1.17, "RPBE": 1.25}, "end_over_start_eV": {"r²SCAN": -0.15, "PBEsol": -0.25, "RPBE": -0.13}, "substitution_energy_eV": {"r²SCAN": -0.25, "PBEsol": -0.03, "RPBE": -0.23}, "binding_to_the_vacancy_eV": {"r²SCAN": -0.7, "PBEsol": -0.74, "RPBE": -0.69}, "activation_over_the_host's_own_atom_eV": {"r²SCAN": 1.05, "PBEsol": 0.95, "RPBE": 0.97}, "barrier_of_the_host's_own_atom_eV": {"r²SCAN": 1.02, "PBEsol": 0.95, "RPBE": 0.97}, "vacancy's_formation_energy_with_no_guest_eV": {"r²SCAN": -0.14, "PBEsol": 0.26, "RPBE": -0.09}, "log10_of_the_hop's_rate_per_s": {"100 °C": {"r²SCAN": -5.7, "PBEsol": -2.9, "RPBE": -4.0, "spread": 2.8}, "400 °C": {"r²SCAN": 2.8, "PBEsol": 4.4, "RPBE": 3.8, "spread": 1.6}}, "in_r²SCAN": {"with_no_vacancy": {"distance_from_the_site_Å": 0.6, "neighbours": {"C": {"count": 1, "shortest_Å": 2.33, "mean_Å": 2.33}, "W": {"count": 9, "shortest_Å": 2.53, "mean_Å": 2.69}}, "charge_e": -1.05, "volume_Å³": 17.0, "moment_μB": 0.0}, "at_the_start": {"neighbours": {"C": {"count": 2, "shortest_Å": 2.15, "mean_Å": 2.15}, "W": {"count": 9, "shortest_Å": 2.62, "mean_Å": 2.81}}, "charge_e": -0.65, "volume_Å³": 17.4, "moment_μB": 0.0, "atoms_near": "C -1.81 -1.09 -0.40; C 2.15 0.11 0.17; W 1.15 -0.82 2.20; W 1.67 0.49 -1.96; W -0.50 2.41 -1.07; W -1.12 1.68 1.90; C 0.78 -1.42 -2.28; W -2.68 0.72 -0.40; W -1.16 -0.70 -2.48; C -0.26 -2.34 1.66; W -2.02 -1.15 1.74; W 1.81 2.22 0.60; W -1.05 -2.97 -0.29; C -0.04 3.15 0.95; C -3.04 0.80 1.74"}, "at_the_top": {"neighbours": {"C": {"count": 4, "shortest_Å": 2.08, "mean_Å": 2.18}, "W": {"count": 8, "shortest_Å": 2.57, "mean_Å": 2.97}}, "charge_e": 0.02, "volume_Å³": 16.8, "moment_μB": 0.0, "atoms_near": "C 0.33 -0.05 -2.05; C -2.14 0.08 -0.30; C -0.60 -0.89 1.95; C 1.68 1.46 0.40; W -1.58 -2.03 0.05; W 0.50 0.92 2.42; W 1.18 1.90 -1.62; W -1.60 0.87 -2.23; W -2.41 0.20 1.75; W 0.81 -2.47 1.81; W 2.22 -0.95 -2.35; W -0.58 -1.88 -2.76"}, "moving_most_across_the_top": "the guest", "at_the_end": {"neighbours": {"C": {"count": 2, "shortest_Å": 2.1, "mean_Å": 2.1}, "W": {"count": 8, "shortest_Å": 2.68, "mean_Å": 2.82}}, "charge_e": -0.62, "volume_Å³": 18.0, "moment_μB": 0.0}, "jump_Å": 2.52, "neighbours_left_behind": 7, "other_atoms_that_moved_over_1_Å": [], "band": [[0.0, 0.0], [0.2, 0.17], [0.6, 0.59], [1.1, 1.22], [1.5], [1.8, 1.43], [2.2, 0.72], [2.5, -0.08], [2.5, -0.18]], "moved_with_spin": false, "rise_in_the_cell's_pressure_from_start_to_top_GPa": -0.37, "estimated_change_at_a_relaxed_volume_eV": {"barrier": -0.01}}}, {"hop": 3, "cell": 3, "between_sites_of": "W", "barrier_eV": {"r²SCAN": 0.3, "PBEsol": 0.32, "RPBE": 0.24}, "end_over_start_eV": {"r²SCAN": -0.91, "PBEsol": -0.85, "RPBE": -0.88}, "substitution_energy_eV": {"r²SCAN": -0.37, "PBEsol": -0.27, "RPBE": -0.32}, "binding_to_the_vacancy_eV": {"r²SCAN": -0.29, "PBEsol": -0.41, "RPBE": -0.24}, "activation_over_the_host's_own_atom_eV": {"r²SCAN": 0.23, "PBEsol": 0.39, "RPBE": 0.13}, "barrier_of_the_host's_own_atom_eV": {"r²SCAN": 0.36, "PBEsol": 0.34, "RPBE": 0.36}, "vacancy's_formation_energy_with_no_guest_eV": {"r²SCAN": 1.84, "PBEsol": 2.07, "RPBE": 1.82}, "log10_of_the_hop's_rate_per_s": {"100 °C": {"r²SCAN": 8.8, "PBEsol": 8.6, "RPBE": 9.6, "spread": 1.0}, "400 °C": {"r²SCAN": 10.9, "PBEsol": 10.7, "RPBE": 11.3, "spread": 0.6}}, "in_r²SCAN": {"with_no_vacancy": {"distance_from_the_site_Å": 0.1, "neighbours": {"C": {"count": 2, "shortest_Å": 2.08, "mean_Å": 2.11}, "W": {"count": 10, "shortest_Å": 2.51, "mean_Å": 2.94}}, "charge_e": -0.6, "volume_Å³": 18.0, "moment_μB": 0.0}, "at_the_start": {"neighbours": {"C": {"count": 2, "shortest_Å": 2.05, "mean_Å": 2.1}, "W": {"count": 7, "shortest_Å": 2.65, "mean_Å": 2.94}}, "charge_e": -0.31, "volume_Å³": 19.9, "moment_μB": 0.0, "atoms_near": "C 1.22 -1.62 0.29; C -0.24 0.04 -2.12; W -1.56 -1.51 -1.52; W 1.91 -0.22 1.92; W -0.42 -2.68 1.03; W 2.57 -0.89 -1.11; W 2.41 1.77 -0.20; W -2.49 -0.96 1.41; C 1.70 1.83 1.74; C -3.23 -0.63 -0.49; W -1.58 1.71 -2.43; C -0.57 -3.28 -1.01; W -0.60 -0.17 3.44; W 1.12 1.45 -3.09"}, "at_the_top": {"neighbours": {"C": {"count": 1, "shortest_Å": 2.08, "mean_Å": 2.08}, "W": {"count": 8, "shortest_Å": 2.66, "mean_Å": 3.05}}, "charge_e": -0.39, "volume_Å³": 20.3, "moment_μB": 0.0, "atoms_near": "C 0.29 -0.47 -2.01; W -0.98 -2.05 -1.39; W -1.96 -1.49 1.42; W -1.05 1.21 -2.40; C -1.54 2.29 1.05; W -2.86 0.87 0.11; C -2.73 -1.17 -0.48; C 1.92 -2.31 0.35; W 2.37 -0.83 1.80; C 2.30 1.26 1.84; W 2.96 1.23 -0.12; W 0.15 -3.07 1.14; W 1.32 2.95 -1.07; W -1.77 1.23 2.77; W 1.69 0.86 -2.98; W -0.02 -0.74 3.46; W -1.40 3.22 -0.78"}, "moving_most_across_the_top": "the guest", "at_the_end": {"neighbours": {"C": {"count": 2, "shortest_Å": 2.06, "mean_Å": 2.08}, "W": {"count": 9, "shortest_Å": 2.77, "mean_Å": 2.97}}, "charge_e": -0.37, "volume_Å³": 20.8, "moment_μB": 0.0}, "jump_Å": 2.23, "neighbours_left_behind": 7, "other_atoms_that_moved_over_1_Å": [], "band": [[0.0, 0.0], [0.2, 0.1], [0.8, 0.29], [1.4, 0.03], [1.7, -0.11], [2.1, -0.87], [2.2, -1.02]], "moved_with_spin": false, "rise_in_the_cell's_pressure_from_start_to_top_GPa": 0.02, "estimated_change_at_a_relaxed_volume_eV": {"barrier": 0.0}}}, {"hop": 4, "cell": 3, "between_sites_of": "W", "barrier_eV": {"r²SCAN": 0.23, "PBEsol": 0.29, "RPBE": 0.24}, "end_over_start_eV": {"r²SCAN": -1.07, "PBEsol": -0.9, "RPBE": -0.93}, "substitution_energy_eV": {"r²SCAN": 0.8, "PBEsol": 0.8, "RPBE": 0.73}, "binding_to_the_vacancy_eV": {"r²SCAN": 0.2, "PBEsol": 0.11, "RPBE": 0.17}, "activation_over_the_host's_own_atom_eV": {"r²SCAN": -0.63, "PBEsol": -0.42, "RPBE": -0.58}, "barrier_of_the_host's_own_atom_eV": {"r²SCAN": 0.66, "PBEsol": 0.6, "RPBE": 0.65}, "vacancy's_formation_energy_with_no_guest_eV": {"r²SCAN": 0.94, "PBEsol": 1.28, "RPBE": 0.91}, "log10_of_the_hop's_rate_per_s": {"100 °C": {"r²SCAN": 9.8, "PBEsol": 8.9, "RPBE": 9.6, "spread": 0.9}, "400 °C": {"r²SCAN": 11.4, "PBEsol": 11.0, "RPBE": 11.3, "spread": 0.4}}, "in_r²SCAN": {"with_no_vacancy": {"distance_from_the_site_Å": 0.2, "neighbours": {"C": {"count": 3, "shortest_Å": 2.15, "mean_Å": 2.17}, "W": {"count": 10, "shortest_Å": 2.67, "mean_Å": 2.91}}, "charge_e": -0.35, "volume_Å³": 16.1, "moment_μB": 0.0}, "at_the_start": {"neighbours": {"C": {"count": 3, "shortest_Å": 2.07, "mean_Å": 2.13}, "W": {"count": 10, "shortest_Å": 2.74, "mean_Å": 2.98}}, "charge_e": -0.21, "volume_Å³": 17.2, "moment_μB": 0.0, "atoms_near": "C -1.14 -0.98 1.42; C 0.39 1.79 -1.06; C 2.10 -0.60 0.22; W -0.98 -2.55 -0.20; W -0.12 2.63 0.80; W 2.35 1.49 -0.18; W -1.83 -0.68 -2.06; W 1.88 -0.04 2.23; W 0.73 0.65 -2.76; W 1.52 -2.53 0.62; W -0.77 0.36 2.95; W -1.52 2.16 -2.06; C -3.00 0.83 -1.35; W 2.73 -1.33 -1.63; W -0.02 -2.31 2.68"}, "at_the_top": {"neighbours": {"C": {"count": 2, "shortest_Å": 2.07, "mean_Å": 2.09}, "W": {"count": 8, "shortest_Å": 2.6, "mean_Å": 2.91}}, "charge_e": -0.3, "volume_Å³": 18.6, "moment_μB": 0.0, "atoms_near": "C -0.62 -1.32 1.46; C 0.94 1.55 -1.10; W 0.46 2.41 0.85; W -1.39 -1.09 -2.16; W -0.44 -2.77 -0.15; C -2.46 0.47 -1.32; W -0.97 1.80 -2.01; C 2.73 -1.04 0.28; W -0.25 0.03 2.97; W 2.78 1.07 -0.18; W 1.26 0.26 -2.71; W 2.39 -0.40 2.19; C -0.36 2.17 2.77"}, "moving_most_across_the_top": "the guest", "at_the_end": {"neighbours": {"C": {"count": 2, "shortest_Å": 1.98, "mean_Å": 2.03}, "W": {"count": 9, "shortest_Å": 2.53, "mean_Å": 2.98}}, "charge_e": -0.4, "volume_Å³": 18.7, "moment_μB": 0.0}, "jump_Å": 2.29, "neighbours_left_behind": 7, "other_atoms_that_moved_over_1_Å": [], "band": [[0.0, 0.0], [0.3, 0.11], [0.6, 0.23], [1.1, -0.19], [1.5, -0.69], [1.9, -0.84], [2.3, -1.03]], "moved_with_spin": false, "rise_in_the_cell's_pressure_from_start_to_top_GPa": -0.09, "estimated_change_at_a_relaxed_volume_eV": {"barrier": 0.0}}}], "run_times": ["r²SCAN relaxations and elastic bands in our DFT code, for a hop into a vacancy, 4 runs (107 atoms): 27 to 54 s each on one H200.", "searches for lower electronic states, and single points in r²SCAN, PBEsol and RPBE, in our DFT code, 11 runs (107 to 108 atoms): 739 to 4,660 s each on 16 vCPUs (AMD EPYC, Intel Xeon).", "a search for paths on the learned potential PET-MAD-S 1.6, 4 runs (107 atoms): 440 to 786 s each on 4 vCPUs (AMD EPYC, Intel Xeon).", "r²SCAN relaxations and elastic bands in our DFT code, for a hop into a vacancy, 4 runs (107 atoms): 427 to 1,080 s each on 16 vCPUs (AMD EPYC).", "searches for lower electronic states, and single points in r²SCAN, PBEsol and RPBE, in our DFT code, 4 runs (107 atoms): 87 to 103 s each on one H200.", "r²SCAN relaxations in our DFT code, of a guest on the host's site, 4 runs (108 atoms): 179 to 285 s each on 8 vCPUs (AMD EPYC).", "r²SCAN relaxation of an element's crystal in our DFT code, 2 runs (1 atoms): 9 to 20 s each on 8 vCPUs (AMD EPYC).", "PBEsol relaxation of an element's crystal in our DFT code, 2 runs (1 atoms): 7 to 20 s each on 8 vCPUs (AMD EPYC).", "RPBE relaxation of an element's crystal in our DFT code, 2 runs (1 atoms): 7 to 13 s each on 8 vCPUs (AMD EPYC)."]}